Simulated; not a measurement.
{"formula": "Tl2TiCl4F2", "space_group": "C2/m", "property": "Bader charges", "method": {"name": "r²SCAN+rVV10, with Bader's analysis of the density", "program": "our DFT code", "known_error": "In our tests on over 100 crystals, our DFT code's and VASP's mean charges of an element differed by 0.01 e in the median, and by about 0.3 e at most, in perchlorates, where our DFT code's match a calculation with all the electrons."}, "notes": ["A Bader charge is not an oxidation state: in a salt it's usually smaller, and in an alloy it also counts how the atoms share the space.", "Our own script averages the atoms' charges, and gives any maximum of the density on a bond between two like atoms of a non-metal or metalloid to those atoms.", "The values leave out spin–orbit coupling.", "The remaining notes are on the crystal's structure and ground state.", "The gap of a halide in r²SCAN+rVV10 is typically 25 to 35% too narrow, by our tests."], "values": {"mean_charges_e": {"Tl": 0.82, "Ti": 2.27, "Cl": -0.63, "F": -0.69}, "mean_basin_volumes_Å3": {"Tl": 28.4, "Ti": 7.6, "Cl": 26.7, "F": 15.1}}, "structure": {"cell": {"a": 10.909, "b": 6.882, "c": 5.45, "beta": 99.96}, "sites": [["Tl", "4i", 0.3314, 0, 0.6883], ["Ti", "2a", 0, 0, 0], ["Cl", "8j", 0.0995, 0.2454, 0.8007], ["F", "4i", 0.132, 0, 0.2586]], "relaxed_in": "r²SCAN+rVV10", "starting_structure": "a calculated one from the Alexandria database"}, "ground_state": {"method": "r²SCAN+rVV10", "program": "our DFT code", "energy_above_hull_meV_per_atom": 13, "magnetic_order": "none"}, "run_times": {"this_property": ["Our DFT code, r²SCAN+rVV10 single point with Bader charges (9 atoms, 216 k-points): 44 s on 4 vCPUs (Intel Xeon)."]}}